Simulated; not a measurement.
{"formula": "Na3OsN2", "space_group": "P2_1/c", "property": "Mössbauer parameters", "of": {"nucleus": "189Os"}, "method": {"name": "r²SCAN", "program": "dft", "known_error": "These runs use's own PAW data, which differ from the ground state's."}, "notes": ["The parameters are for atoms at rest. Velocities are for the γ ray of 36.2 keV. The coupling is eQVzz, for the ground level's tabulated quadrupole moment Q of +860 mb (Stone, IAEA, INDC(NDS)-0833, 2021).", "The isomer shift is against a source of ¹⁸⁹Ir, from the density at the nucleus by a straight line that is fitted to the measured shifts of 5 sites. So few sites, none of them in an alloy, make the known error itself unsure, and three of them are complex ions, which we calculated in salts of our own choice. We haven't compared this nucleus's calculated couplings with measured ones.", "Spin–orbit coupling is left out, which can move the gradients at and beside Os. In our tests it moved some heavy elements' by next to nothing, and Bi's in Bi₂Se₃ by over half.", "Where the asymmetry is near 1, the signs and Vzz's axis say little."], "structure": {"cell": {"a": 5.654, "b": 8.664, "c": 9.007, "beta": 113.39}, "sites": [["Na", "4e", 0.203, 0.0957, 0.1625], ["Na", "4e", 0.2392, 0.7471, 0.2619], ["Na", "4e", 0.2625, 0.0372, 0.5255], ["Os", "4e", 0.3626, 0.1107, 0.8853], ["N", "4e", 0.0776, 0.0361, 0.7333], ["N", "4e", 0.4856, 0.7081, 0.0711]], "relaxed_in": "r²SCAN", "starting_structure": "a calculated one from the Materials Project"}, "values": {"sites": {"Os": {"isomer_shift_mm_per_s": -2.49, "quadrupole_coupling_mm_per_s": 10.06, "Vzz_1e21_V_per_m2": 14.1, "asymmetry": 0.84, "Vzz_axis": "at 87° to its shortest bond (to N)"}}}, "ground_state": {"method": "r²SCAN", "program": "dft", "energy_above_hull_meV_per_atom": 49, "magnetic_order": "none"}, "notes_on_the_results": {"notes": ["By Löwdin's projections in the DFT code, Os's d orbitals hold 6.65 electrons, and dxy + dx²−y² − (dxz + dyz)/2 − dz² is −0.87, with z along the axis of Vzz. These counts move charge from anions to cations, so they compare only between sites with like neighbours, and to about 0.03 electron. A positive imbalance makes Vzz more positive, but uneven p orbitals, which aren't counted, often outweigh it.", "The remaining notes are on the crystal's structure and ground state.", "At its size, the gap in r²SCAN is typically 20 to 40% too narrow, by our tests, and can be under half the real one."]}, "run_times": {"this_property": ["r²SCAN single point with electric field gradients (24 atoms, 108 k-points): 85 s on 4 vCPUs (Intel Xeon).", "r²SCAN single point (24 atoms, 108 k-points): 20 s on 16 vCPUs (Intel Xeon).", "Together these used 11 vCPU-minutes."]}}